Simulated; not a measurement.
{"material": "Na on 6H-SiC(0001)", "family": "contacts to silicon carbide", "design": {"semiconductor": "6H-SiC", "face": "(0001)", "contact": "Na"}, "name": "Na on 6H-SiC(0001)", "semiconductor": "6H-SiC", "semiconductor_face": "(0001)", "contact": "Na", "contact_structure": "bcc", "contact_space_group": "Im-3m", "spin": "none, so any magnetic order is left out", "terminating_element": null, "segregated_element": null, "method": "Periodic cells of alternating semiconductor and contact, each with two interfaces and its own orientation of the contact, which takes the strain. The learned potential PET-MAD chose each cell's endings and arrangement. Our DFT code then relaxed all but the semiconductor's middle in r²SCAN (PAW, 480 eV). A barrier joins r²SCAN's Fermi level to the bulk's HSE06 band edges through the electrostatic potential in that middle, with spin–orbit coupling in the valence edge. It is the named face's, and the interface energy is the mean of that face's and the opposite one's. The interface energy is against the bulk semiconductor and the strained contact, whose strain energy is the learned potential's, at the chemical potentials given, which are in the middle of any range that is left free, and against the pure element for any added atoms. That with no reservoir has each cell at the potentials that favour it least, of those that the two crystals allow. A relaxation has settled once its forces are under 0.12 eV/Å and the next step promises under 0.03 eV, or once they are under 0.35 eV/Å and two steps have gained under 0.03 eV.", "check_against_measurements": {"summary": "This method failed its comparison with measurements on such contacts. Against 8 published barriers of cleanly laid or reacted contacts on bare 6H-SiC, it was 0.39 eV off (root mean square), and 0.18 eV too high on average. Seven more, on oxygen-covered 3C-SiC, were 0.71 eV too low. Over all 15, the difference between two contacts was 0.51 eV off, which is worse than the 0.41 eV of predicting none, and had the right sign in only 12 of 23 pairs that differ by 0.2 eV or more. Most compounds, and interface energies, are unchecked. The calculated gaps are 0.11 to 0.14 eV under the measured ones in Hara's thesis (Kyoto University). So these values are this method's, and aren't known to be a real contact's.", "properties": {}}, "notes": ["on this polar face the barrier is rough, as the potential's slope in the semiconductor's middle is followed in a straight line to the face", "every interface is clean and at 0 K; the search lets the outer 3 to 4 Å of each crystal mix, which for a reactive metal can take up most or all of the contact, as that may be only 11 Å thick", "the search is short and can miss the lowest arrangement, and the barriers have no image lowering or band bending", "the k-mesh is shifted to leave out the zone's centre, so states at a band's very edge aren't sampled; a negative barrier means that the Fermi level lies in the band, and its size is rough", "VASP supplied the band edges' small steps from the k-mesh to the true extrema, and the spin–orbit shift", "the search could add or remove outer atoms, so the element that meets the contact needn't be the one that usually ends this face"], "caution": "Some of these results are doubtful; see the notes after them.", "electron_barrier_eV": 1.28, "hole_barrier_eV": 1.63, "hse06_band_gap_eV": 2.91, "interface_energy_J_per_m2": 1.94, "interface_energy_with_no_reservoir_J_per_m2": 2.01, "values_are": "means over the cells", "cells_without_a_result": 0, "barrier_standard_error_eV": 0.16, "barrier_standard_error_is": "from the 0.27 eV by which such a contact's cells usually scatter", "chemical_potentials_against_the_elements_eV": {"Si": -0.36, "C": -0.36, "Na": 0.0}, "cells": [{"contact_face": "(211)", "contact_strains_percent": [3.0, -2.9], "area_angstrom2": 65.6, "formula": "C72Na26Si74", "electron_barrier_eV": 0.98, "hole_barrier_eV": 1.93, "interface_energy_J_per_m2": 1.88, "rough_electron_barrier_at_the_opposite_face_eV": 2.71, "k_mesh": [4, 4, 1], "largest_force_eV_per_angstrom": 0.061, "relaxation_settled": true, "thickest_mixed_layer_angstrom": 0.0, "contact_atoms": 26, "contact_atoms_over_3.6_angstrom_from_the_semiconductors": 11, "structure_from_the_learned_potential": {"lattice_angstrom": [[6.153, 0.0, 0.0], [0.0, 10.658, 0.0], [1.831, -3.97, 36.217]], "species": ["Na", "Na", "Na", "Na", "Na", "Na", "Na", "Na", "C", "C", "C", "C", "C", "C", "C", "C", "Si", "Si", "Si", "Si", "Si", "Si", "Si", "Si", "C", "C", "C", "C", "C", "C", "C", "C", "Si", "Si", "Si", "Si", "Si", "Si", "Si", "Si", "C", "C", "C", "C", "C", "C", "C", "C", "Si", "Si", "Si", "Si", "Si", "Si", "Si", "Si", "C", "C", "C", "C", "C", "C", "C", "C", "Si", "Si", "Si", "Si", "Si", "Si", "Si", "Si", "C", "C", "C", "C", "C", "C", "C", "C", "Si", "Si", "Si", "Si", "Si", "Si", "Si", "Si", "C", "C", "C", "C", "C", "C", "C", "C", "Si", "Si", "Si", "Si", "Si", "Si", "Si", "Si", "C", "C", "C", "C", "C", "C", "C", "C", "Si", "Si", "Si", "Si", "Si", "Si", "Si", "Si", "C", "C", "C", "C", "C", "C", "C", "C", "Si", "Si", "Si", "Si", "Si", "Si", "Si", "Si", "C", "C", "C", "C", "C", "C", "C", "C", "Si", "Si", "Si", "Si", "Si", "Si", "Si", "Si", "Si", "Si", "Na", "Na", "Na", "Na", "Na", "Na", "Na", "Na", "Na", "Na", "Na", "Na", "Na", "Na", "Na", "Na", "Na", "Na"], "cartesian_positions_angstrom": [[3.07, 5.332, -12.159], [3.071, 0.006, -12.2], [4.607, 8.0, -12.172], [1.532, 8.0, -12.175], [4.595, 2.664, -12.144], [1.545, 2.664, -12.144], [6.146, 5.326, -12.147], [6.148, 0.012, -12.126], [3.074, 3.552, -10.388], [3.074, 8.882, -10.402], [1.536, 6.218, -10.393], [4.612, 6.217, -10.393], [-0.003, 3.553, -10.388], [1.538, 0.888, -10.392], [4.61, 0.888, -10.391], [6.151, 8.883, -10.392], [3.074, 7.106, -9.817], [4.612, 4.442, -9.812], [1.536, 4.442, -9.812], [6.15, 7.106, -9.817], [3.074, 1.775, -9.81], [4.61, 9.77, -9.817], [1.538, 9.77, -9.817], [6.15, 1.777, -9.812], [3.075, 7.106, -7.861], [4.613, 4.44, -7.858], [1.537, 4.441, -7.858], [-0.001, 7.105, -7.861], [3.075, 1.776, -7.858], [4.612, 9.768, -7.861], [1.537, 9.769, -7.861], [6.152, 1.775, -7.859], [-0.002, 5.329, -7.26], [4.613, 7.992, -7.262], [3.075, 5.329, -7.261], [1.536, 7.993, -7.262], [4.613, 2.664, -7.26], [6.151, 10.656, -7.262], [1.536, 2.664, -7.26], [3.075, -0.001, -7.261], [-0.001, -0.002, -5.341], [3.075, 0.0, -5.34], [1.536, 2.664, -5.34], [-0.001, 5.328, -5.34], [4.614, 2.664, -5.34], [3.075, 5.33, -5.34], [1.536, 7.993, -5.341], [4.614, 7.993, -5.341], [4.614, 9.769, -4.735], [1.538, 9.769, -4.735], [6.152, 1.775, -4.734], [4.614, 4.441, -4.734], [3.076, 1.776, -4.734], [1.538, 4.44, -4.734], [6.152, 7.104, -4.735], [3.076, 7.106, -4.735], [4.615, 9.77, -2.831], [1.538, 9.77, -2.831], [6.153, 1.776, -2.831], [4.615, 4.441, -2.831], [3.077, 1.776, -2.831], [1.538, 4.441, -2.831], [6.153, 7.105, -2.831], [3.077, 7.105, -2.831], [3.077, 8.882, -2.204], [6.153, 8.882, -2.204], [4.615, 0.888, -2.204], [3.077, 3.553, -2.204], [1.538, 0.888, -2.204], [6.153, 3.553, -2.204], [4.615, 6.217, -2.204], [1.538, 6.217, -2.204], [3.077, 8.882, -0.317], [6.153, 8.882, -0.317], [4.615, 0.888, -0.317], [3.077, 3.553, -0.317], [1.538, 0.888, -0.317], [6.153, 3.553, -0.317], [4.615, 6.217, -0.317], [1.538, 6.217, -0.317], [0.0, 0.0, 0.314], [3.077, 0.0, 0.314], [1.538, 2.664, 0.314], [0.0, 5.329, 0.314], [4.615, 2.664, 0.314], [3.077, 5.329, 0.314], [1.538, 7.993, 0.314], [4.615, 7.993, 0.314], [0.0, 0.0, 2.206], [3.077, 0.0, 2.206], [1.538, 2.664, 2.206], [0.0, 5.329, 2.206], [4.615, 2.664, 2.206], [3.077, 5.329, 2.206], [1.538, 7.993, 2.206], [4.615, 7.993, 2.206], [3.077, 8.882, 2.831], [6.153, 8.882, 2.831], [4.615, 0.888, 2.831], [3.077, 3.553, 2.831], [1.538, 0.888, 2.831], [6.153, 3.553, 2.831], [4.615, 6.217, 2.831], [1.538, 6.217, 2.831], [3.074, 8.881, 4.718], [6.155, 8.88, 4.718], [4.614, 0.89, 4.718], [3.079, 3.553, 4.719], [1.538, 0.889, 4.738], [6.152, 3.552, 4.72], [4.615, 6.218, 4.739], [1.538, 6.221, 4.719], [4.614, 9.769, 5.33], [1.538, 9.761, 5.353], [6.145, 1.781, 5.352], [4.615, 4.434, 5.354], [3.084, 1.782, 5.352], [1.539, 4.443, 5.332], [6.161, 7.11, 5.354], [3.069, 7.11, 5.354], [4.612, 9.77, 7.199], [1.54, 4.444, 7.205], [0.012, 7.114, 7.257], [1.538, 9.758, 7.253], [6.14, 1.785, 7.252], [3.066, 7.112, 7.256], [3.089, 1.785, 7.253], [4.614, 4.43, 7.258], [6.139, 10.651, 7.838], [3.087, 10.654, 7.845], [1.538, 2.679, 7.842], [4.614, 8.008, 7.848], [0.011, 5.324, 7.847], [3.066, 5.326, 7.854], [4.614, 2.667, 7.931], [1.54, 7.996, 7.933], [6.125, 10.642, 9.704], [3.095, 10.651, 9.713], [4.616, 8.022, 9.713], [1.536, 2.69, 9.708], [0.021, 5.319, 9.716], [3.053, 5.319, 9.732], [1.541, 7.996, 10.003], [4.614, 2.665, 10.009], [1.534, 9.879, 10.399], [0.092, 1.718, 10.393], [6.069, 7.056, 10.404], [4.61, 9.771, 10.446], [4.613, 4.553, 10.419], [2.975, 1.729, 10.418], [3.174, 7.054, 10.427], [1.532, 4.437, 10.443], [1.51, 0.882, 12.294], [4.692, 6.278, 12.314], [6.061, 3.677, 13.035], [4.497, 0.953, 13.082], [0.053, 8.8, 13.096], [3.084, 8.71, 13.162], [2.626, 4.696, 13.427], [1.606, 1.132, 15.15], [4.996, 6.27, 15.535], [4.807, 9.909, 16.628], [4.743, 2.719, 16.721], [1.809, 8.017, 17.053], [1.745, 0.805, 18.245], [1.718, 4.463, 17.235], [4.89, 8.345, 19.875], [4.866, 1.212, 20.361], [4.856, 4.796, 19.716], [1.82, 9.828, 20.946], [1.795, 3.024, 20.747], [1.789, 6.432, 20.573]]}, "structure_relaxed_in_r2scan": {"lattice_angstrom": [[6.153, 0.0, 0.0], [0.0, 10.658, 0.0], [1.827, -3.968, 36.137]], "species": ["Na", "Na", "Na", "Na", "Na", "Na", "Na", "Na", "C", "C", "C", "C", "C", "C", "C", "C", "Si", "Si", "Si", "Si", "Si", "Si", "Si", "Si", "C", "C", "C", "C", "C", "C", "C", "C", "Si", "Si", "Si", "Si", "Si", "Si", "Si", "Si", "C", "C", "C", "C", "C", "C", "C", "C", "Si", "Si", "Si", "Si", "Si", "Si", "Si", "Si", "C", "C", "C", "C", "C", "C", "C", "C", "Si", "Si", "Si", "Si", "Si", "Si", "Si", "Si", "C", "C", "C", "C", "C", "C", "C", "C", "Si", "Si", "Si", "Si", "Si", "Si", "Si", "Si", "C", "C", "C", "C", "C", "C", "C", "C", "Si", "Si", "Si", "Si", "Si", "Si", "Si", "Si", "C", "C", "C", "C", "C", "C", "C", "C", "Si", "Si", "Si", "Si", "Si", "Si", "Si", "Si", "C", "C", "C", "C", "C", "C", "C", "C", "Si", "Si", "Si", "Si", "Si", "Si", "Si", "Si", "C", "C", "C", "C", "C", "C", "C", "C", "Si", "Si", "Si", "Si", "Si", "Si", "Si", "Si", "Si", "Si", "Na", "Na", "Na", "Na", "Na", "Na", "Na", "Na", "Na", "Na", "Na", "Na", "Na", "Na", "Na", "Na", "Na", "Na"], "cartesian_positions_angstrom": [[3.075, 5.329, -12.132], [3.075, 0.002, -12.161], [4.609, 7.995, -12.135], [1.539, 7.994, -12.136], [4.599, 2.661, -12.111], [1.549, 2.661, -12.111], [6.151, 5.324, -12.111], [6.151, 0.007, -12.105], [3.075, 3.552, -10.371], [3.075, 8.881, -10.381], [1.537, 6.218, -10.372], [4.613, 6.218, -10.372], [-0.002, 3.551, -10.368], [1.538, 0.888, -10.371], [4.612, 0.888, -10.371], [6.152, 8.881, -10.374], [3.075, 7.108, -9.789], [4.612, 4.443, -9.787], [1.538, 4.443, -9.787], [6.152, 7.107, -9.787], [3.075, 1.776, -9.785], [4.611, 9.77, -9.792], [1.539, 9.77, -9.794], [6.151, 1.776, -9.784], [3.076, 7.107, -7.864], [4.614, 4.442, -7.861], [1.537, 4.442, -7.861], [-0.001, 7.106, -7.863], [3.076, 1.778, -7.862], [4.614, 9.77, -7.864], [1.537, 9.77, -7.864], [6.152, 1.778, -7.861], [-0.001, 5.332, -7.252], [4.614, 7.995, -7.252], [3.075, 5.332, -7.252], [1.537, 7.995, -7.253], [4.614, 2.667, -7.251], [6.152, 10.66, -7.254], [1.537, 2.667, -7.251], [3.076, 0.002, -7.254], [-0.001, 0.002, -5.344], [3.076, 0.002, -5.344], [1.538, 2.667, -5.343], [-0.001, 5.331, -5.343], [4.614, 2.667, -5.343], [3.076, 5.331, -5.343], [1.538, 7.996, -5.344], [4.614, 7.996, -5.344], [4.614, 9.77, -4.729], [1.538, 9.771, -4.729], [6.153, 1.778, -4.728], [4.614, 4.442, -4.728], [3.076, 1.778, -4.728], [1.538, 4.442, -4.728], [6.152, 7.107, -4.728], [3.076, 7.107, -4.728], [4.615, 9.77, -2.831], [1.538, 9.77, -2.831], [6.153, 1.776, -2.831], [4.615, 4.441, -2.831], [3.077, 1.776, -2.831], [1.538, 4.441, -2.831], [6.153, 7.105, -2.831], [3.077, 7.105, -2.831], [3.077, 8.882, -2.204], [6.153, 8.882, -2.204], [4.615, 0.888, -2.204], [3.077, 3.553, -2.204], [1.538, 0.888, -2.204], [6.153, 3.553, -2.204], [4.615, 6.217, -2.204], [1.538, 6.217, -2.204], [3.077, 8.882, -0.317], [6.153, 8.882, -0.317], [4.615, 0.888, -0.317], [3.077, 3.553, -0.317], [1.538, 0.888, -0.317], [6.153, 3.553, -0.317], [4.615, 6.217, -0.317], [1.538, 6.217, -0.317], [0.0, 0.0, 0.314], [3.077, 0.0, 0.314], [1.538, 2.664, 0.314], [0.0, 5.329, 0.314], [4.615, 2.664, 0.314], [3.077, 5.329, 0.314], [1.538, 7.993, 0.314], [4.615, 7.993, 0.314], [0.0, 0.0, 2.206], [3.077, 0.0, 2.206], [1.538, 2.664, 2.206], [0.0, 5.329, 2.206], [4.615, 2.664, 2.206], [3.077, 5.329, 2.206], [1.538, 7.993, 2.206], [4.615, 7.993, 2.206], [3.077, 8.882, 2.831], [6.153, 8.882, 2.831], [4.615, 0.888, 2.831], [3.077, 3.553, 2.831], [1.538, 0.888, 2.831], [6.153, 3.553, 2.831], [4.615, 6.217, 2.831], [1.538, 6.217, 2.831], [3.074, 8.88, 4.722], [6.154, 8.88, 4.722], [4.614, 0.89, 4.722], [3.078, 3.552, 4.723], [1.538, 0.888, 4.747], [6.152, 3.552, 4.724], [4.614, 6.217, 4.748], [1.538, 6.219, 4.722], [4.614, 9.77, 5.326], [1.538, 9.76, 5.351], [6.144, 1.783, 5.351], [4.614, 4.432, 5.355], [3.086, 1.783, 5.351], [1.539, 4.443, 5.33], [6.162, 7.111, 5.353], [3.067, 7.11, 5.353], [4.613, 9.77, 7.197], [1.54, 4.443, 7.205], [0.011, 7.112, 7.262], [1.538, 9.758, 7.26], [6.142, 1.783, 7.261], [3.066, 7.111, 7.263], [3.087, 1.783, 7.261], [4.614, 4.43, 7.268], [6.136, 10.65, 7.842], [3.09, 10.652, 7.846], [1.538, 2.683, 7.847], [4.614, 8.012, 7.847], [0.015, 5.323, 7.852], [3.061, 5.324, 7.861], [4.614, 2.665, 7.923], [1.54, 7.994, 7.926], [6.126, 10.648, 9.71], [3.098, 10.652, 9.715], [4.617, 8.023, 9.714], [1.536, 2.698, 9.714], [0.024, 5.322, 9.719], [3.05, 5.322, 9.738], [1.543, 7.998, 10.026], [4.612, 2.669, 10.048], [1.536, 9.885, 10.408], [0.098, 1.722, 10.406], [6.067, 7.056, 10.412], [4.611, 9.771, 10.46], [4.615, 4.564, 10.426], [2.968, 1.728, 10.421], [3.178, 7.056, 10.435], [1.532, 4.44, 10.49], [1.521, 0.886, 12.296], [4.702, 6.286, 12.317], [6.059, 3.677, 13.042], [4.494, 0.948, 13.077], [0.036, 8.826, 13.082], [3.084, 8.703, 13.158], [2.632, 4.695, 13.41], [1.611, 1.119, 15.149], [4.987, 6.29, 15.53], [4.813, 9.931, 16.671], [4.756, 2.695, 16.752], [1.805, 8.035, 17.173], [1.749, 0.845, 18.247], [1.724, 4.445, 17.29], [4.885, 8.306, 19.785], [4.864, 1.192, 20.286], [4.854, 4.782, 19.63], [1.814, 9.839, 20.942], [1.788, 3.027, 20.752], [1.792, 6.451, 20.515]]}}, {"contact_face": "(110)", "contact_strains_percent": [3.0, 1.0], "area_angstrom2": 65.6, "formula": "C72Na28Si73", "electron_barrier_eV": 1.38, "hole_barrier_eV": 1.53, "interface_energy_J_per_m2": 1.94, "rough_electron_barrier_at_the_opposite_face_eV": 2.64, "k_mesh": [4, 4, 1], "largest_force_eV_per_angstrom": 0.045, "relaxation_settled": true, "thickest_mixed_layer_angstrom": 0.0, "contact_atoms": 28, "contact_atoms_over_3.6_angstrom_from_the_semiconductors": 13, "structure_from_the_learned_potential": {"lattice_angstrom": [[-6.153, 0.0, 0.0], [3.077, -10.658, 0.0], [-0.108, 1.124, 37.702]], "species": ["Na", "Na", "Na", "Na", "Na", "Na", "Na", "Na", "Na", "Na", "Na", "Na", "C", "C", "C", "C", "C", "C", "C", "C", "Si", "Si", "Si", "Si", "Si", "Si", "Si", "Si", "C", "C", "C", "C", "C", "C", "C", "C", "Si", "Si", "Si", "Si", "Si", "Si", "Si", "Si", "C", "C", "C", "C", "C", "C", "C", "C", "Si", "Si", "Si", "Si", "Si", "Si", "Si", "Si", "C", "C", "C", "C", "C", "C", "C", "C", "Si", "Si", "Si", "Si", "Si", "Si", "Si", "Si", "C", "C", "C", "C", "C", "C", "C", "C", "Si", "Si", "Si", "Si", "Si", "Si", "Si", "Si", "C", "C", "C", "C", "C", "C", "C", "C", "Si", "Si", "Si", "Si", "Si", "Si", "Si", "Si", "C", "C", "C", "C", "C", "C", "C", "C", "Si", "Si", "Si", "Si", "Si", "Si", "Si", "Si", "C", "C", "C", "C", "C", "C", "C", "C", "Si", "Si", "Si", "Si", "Si", "Si", "Si", "Si", "C", "C", "C", "C", "C", "C", "C", "C", "Si", "Si", "Si", "Si", "Si", "Si", "Si", "Si", "Si", "Na", "Na", "Na", "Na", "Na", "Na", "Na", "Na", "Na", "Na", "Na", "Na", "Na", "Na", "Na", "Na"], "cartesian_positions_angstrom": [[-4.639, -3.727, -15.658], [-1.563, -1.62, -15.631], [-1.563, -10.018, -15.612], [-1.551, -5.985, -15.593], [1.533, -7.986, -12.194], [-1.545, -7.99, -12.154], [-1.544, -2.679, -12.148], [-0.009, -0.008, -12.151], [-3.081, -0.008, -12.151], [-4.621, -2.642, -12.152], [-0.005, -5.311, -12.149], [-3.084, -5.312, -12.149], [-0.001, -7.105, -10.399], [1.536, -9.769, -10.4], [-3.08, -7.105, -10.399], [-1.541, -9.77, -10.392], [-4.617, -4.439, -10.39], [-0.002, -1.777, -10.388], [-3.079, -1.777, -10.388], [-1.541, -4.439, -10.387], [-0.002, -8.881, -9.818], [-3.081, -8.881, -9.818], [-1.541, -6.216, -9.817], [1.536, -6.217, -9.816], [-1.541, -0.888, -9.813], [-4.618, -0.888, -9.81], [-0.003, -3.552, -9.809], [-3.079, -3.552, -9.809], [-0.001, -8.882, -7.862], [-1.54, -6.219, -7.862], [-1.54, -0.887, -7.859], [1.536, -6.218, -7.861], [-3.079, -8.882, -7.862], [-4.616, -0.888, -7.857], [-0.001, -3.553, -7.856], [-3.078, -3.553, -7.856], [1.537, -7.994, -7.261], [-1.54, -7.995, -7.261], [-0.002, -10.658, -7.26], [-3.078, -10.658, -7.26], [-0.002, -5.33, -7.26], [-3.078, -5.33, -7.26], [-1.54, -2.664, -7.258], [-4.617, -2.665, -7.257], [-1.54, -7.994, -5.342], [-3.078, -5.33, -5.341], [-4.616, -2.665, -5.339], [1.537, -7.994, -5.341], [-0.001, -5.33, -5.341], [-1.54, -2.664, -5.34], [-3.078, -0.0, -5.34], [-0.002, 0.0, -5.34], [-3.078, -8.882, -4.734], [1.538, -6.218, -4.734], [-0.001, -3.553, -4.734], [-0.001, -8.882, -4.734], [-1.539, -6.218, -4.734], [-3.078, -3.553, -4.734], [-4.616, -0.888, -4.734], [-1.539, -0.888, -4.734], [-3.077, -8.882, -2.831], [1.538, -6.217, -2.831], [0.0, -3.553, -2.831], [0.0, -8.882, -2.831], [-1.538, -6.217, -2.831], [-3.077, -3.553, -2.831], [-4.615, -0.888, -2.831], [-1.538, -0.888, -2.831], [1.538, -9.77, -2.204], [0.0, -7.105, -2.204], [-1.538, -4.441, -2.204], [-1.538, -9.77, -2.204], [-3.077, -7.105, -2.204], [-4.615, -4.441, -2.204], [0.0, -1.776, -2.204], [-3.077, -1.776, -2.204], [1.538, -9.77, -0.317], [0.0, -7.105, -0.317], [-1.538, -4.441, -0.317], [-1.538, -9.77, -0.317], [-3.077, -7.105, -0.317], [-4.615, -4.441, -0.317], [0.0, -1.776, -0.317], [-3.077, -1.776, -0.317], [-1.538, -7.993, 0.314], [-3.077, -5.329, 0.314], [-4.615, -2.664, 0.314], [1.538, -7.993, 0.314], [0.0, -5.329, 0.314], [-1.538, -2.664, 0.314], [-3.077, 0.0, 0.314], [0.0, 0.0, 0.314], [-1.538, -7.993, 2.206], [-3.077, -5.329, 2.206], [-4.615, -2.664, 2.206], [1.538, -7.993, 2.206], [0.0, -5.329, 2.206], [-1.538, -2.664, 2.206], [-3.077, 0.0, 2.206], [0.0, 0.0, 2.206], [1.538, -9.77, 2.831], [0.0, -7.105, 2.831], [-1.538, -4.441, 2.831], [-1.538, -9.77, 2.831], [-3.077, -7.105, 2.831], [-4.615, -4.441, 2.831], [0.0, -1.776, 2.831], [-3.077, -1.776, 2.831], [1.538, -9.765, 4.734], [0.0, -7.103, 4.732], [-1.538, -4.45, 4.707], [-1.538, -9.758, 4.72], [-3.078, -7.103, 4.732], [-4.615, -4.444, 4.722], [-0.002, -1.775, 4.719], [-3.073, -1.775, 4.719], [-3.076, -8.876, 5.365], [1.538, -6.219, 5.363], [-0.011, -3.561, 5.324], [-0.001, -8.876, 5.366], [-1.539, -6.219, 5.361], [-3.065, -3.56, 5.324], [-4.614, -0.872, 5.324], [-1.538, -0.885, 5.355], [-4.613, -0.866, 7.199], [-3.058, -3.563, 7.203], [-0.019, -3.563, 7.203], [-1.536, -0.886, 7.258], [-1.54, -6.214, 7.265], [-3.077, -8.878, 7.268], [1.537, -6.22, 7.266], [-0.002, -8.878, 7.27], [-4.615, -2.664, 7.71], [-1.539, -2.663, 7.867], [-3.079, 0.002, 7.881], [-6.146, 0.002, 7.882], [0.001, -5.327, 7.885], [-3.081, -5.327, 7.885], [-1.541, -7.985, 7.908], [1.537, -7.998, 7.914], [-4.616, -2.67, 9.522], [-3.091, -0.02, 9.798], [-6.133, -0.018, 9.801], [0.01, -5.309, 9.804], [-3.1, -5.31, 9.804], [-1.548, -7.958, 9.818], [1.532, -8.022, 9.829], [-1.541, -2.658, 9.818], [-4.61, -0.996, 10.306], [0.075, -3.504, 10.314], [-3.157, -3.506, 10.319], [-0.038, -8.898, 10.471], [-1.532, -0.86, 10.468], [1.53, -6.241, 10.482], [-1.546, -6.16, 10.484], [-3.057, -8.897, 10.49], [-4.636, -2.69, 12.232], [-1.558, -7.787, 12.906], [0.03, -5.171, 12.948], [-3.202, -5.238, 12.977], [1.434, -8.876, 13.048], [-1.699, -2.072, 13.161], [-4.996, -0.007, 13.147], [-4.719, -2.667, 15.553], [1.434, -6.86, 16.169], [-1.669, -0.304, 16.353], [-1.626, -4.702, 16.272], [-1.665, -8.889, 16.333], [-1.661, -6.779, 19.114], [1.414, -8.802, 19.356], [-4.738, -0.515, 19.044], [-1.66, -2.586, 19.147], [-4.732, -4.655, 19.053]]}, "structure_relaxed_in_r2scan": {"lattice_angstrom": [[-6.153, 0.0, 0.0], [3.077, -10.658, 0.0], [-0.09, 1.111, 37.555]], "species": ["Na", "Na", "Na", "Na", "Na", "Na", "Na", "Na", "Na", "Na", "Na", "Na", "C", "C", "C", "C", "C", "C", "C", "C", "Si", "Si", "Si", "Si", "Si", "Si", "Si", "Si", "C", "C", "C", "C", "C", "C", "C", "C", "Si", "Si", "Si", "Si", "Si", "Si", "Si", "Si", "C", "C", "C", "C", "C", "C", "C", "C", "Si", "Si", "Si", "Si", "Si", "Si", "Si", "Si", "C", "C", "C", "C", "C", "C", "C", "C", "Si", "Si", "Si", "Si", "Si", "Si", "Si", "Si", "C", "C", "C", "C", "C", "C", "C", "C", "Si", "Si", "Si", "Si", "Si", "Si", "Si", "Si", "C", "C", "C", "C", "C", "C", "C", "C", "Si", "Si", "Si", "Si", "Si", "Si", "Si", "Si", "C", "C", "C", "C", "C", "C", "C", "C", "Si", "Si", "Si", "Si", "Si", "Si", "Si", "Si", "C", "C", "C", "C", "C", "C", "C", "C", "Si", "Si", "Si", "Si", "Si", "Si", "Si", "Si", "C", "C", "C", "C", "C", "C", "C", "C", "Si", "Si", "Si", "Si", "Si", "Si", "Si", "Si", "Si", "Na", "Na", "Na", "Na", "Na", "Na", "Na", "Na", "Na", "Na", "Na", "Na", "Na", "Na", "Na", "Na"], "cartesian_positions_angstrom": [[-4.646, -3.688, -15.612], [-1.556, -1.658, -15.594], [-1.553, -10.052, -15.6], [-1.547, -5.959, -15.567], [1.537, -7.991, -12.155], [-1.539, -7.993, -12.119], [-1.54, -2.683, -12.12], [-0.004, -0.012, -12.122], [-3.077, -0.011, -12.124], [-4.617, -2.648, -12.124], [-0.0, -5.316, -12.121], [-3.079, -5.316, -12.121], [-0.0, -7.104, -10.377], [1.537, -9.769, -10.382], [-3.079, -7.104, -10.378], [-1.54, -9.771, -10.369], [-4.616, -4.439, -10.371], [-0.002, -1.777, -10.371], [-3.078, -1.777, -10.372], [-1.54, -4.44, -10.369], [0.002, -8.879, -9.793], [-3.08, -8.879, -9.793], [-1.539, -6.215, -9.791], [1.537, -6.215, -9.791], [-1.54, -0.886, -9.789], [-4.616, -0.889, -9.784], [-0.002, -3.55, -9.784], [-3.077, -3.55, -9.784], [-0.002, -8.88, -7.865], [-1.54, -6.216, -7.864], [-1.54, -0.886, -7.864], [1.537, -6.215, -7.865], [-3.079, -8.88, -7.865], [-4.617, -0.887, -7.861], [-0.001, -3.551, -7.861], [-3.078, -3.551, -7.861], [1.537, -7.99, -7.254], [-1.54, -7.991, -7.255], [-0.001, -10.655, -7.252], [-3.078, -10.655, -7.252], [-0.001, -5.326, -7.252], [-3.078, -5.326, -7.252], [-1.54, -2.661, -7.251], [-4.616, -2.662, -7.249], [-1.54, -7.991, -5.345], [-3.078, -5.327, -5.344], [-4.616, -2.662, -5.343], [1.537, -7.991, -5.345], [-0.001, -5.327, -5.344], [-1.539, -2.662, -5.343], [-3.078, 0.003, -5.344], [-0.001, 0.003, -5.344], [-3.078, -8.88, -4.728], [1.537, -6.216, -4.727], [-0.001, -3.551, -4.726], [-0.001, -8.88, -4.728], [-1.54, -6.216, -4.727], [-3.078, -3.551, -4.726], [-4.616, -0.887, -4.727], [-1.539, -0.887, -4.727], [-3.077, -8.882, -2.831], [1.538, -6.217, -2.831], [0.0, -3.553, -2.831], [0.0, -8.882, -2.831], [-1.538, -6.217, -2.831], [-3.077, -3.553, -2.831], [-4.615, -0.888, -2.831], [-1.538, -0.888, -2.831], [1.538, -9.77, -2.204], [0.0, -7.105, -2.204], [-1.538, -4.441, -2.204], [-1.538, -9.77, -2.204], [-3.077, -7.105, -2.204], [-4.615, -4.441, -2.204], [0.0, -1.776, -2.204], [-3.077, -1.776, -2.204], [1.538, -9.77, -0.317], [0.0, -7.105, -0.317], [-1.538, -4.441, -0.317], [-1.538, -9.77, -0.317], [-3.077, -7.105, -0.317], [-4.615, -4.441, -0.317], [0.0, -1.776, -0.317], [-3.077, -1.776, -0.317], [-1.538, -7.993, 0.314], [-3.077, -5.329, 0.314], [-4.615, -2.664, 0.314], [1.538, -7.993, 0.314], [0.0, -5.329, 0.314], [-1.538, -2.664, 0.314], [-3.077, 0.0, 0.314], [0.0, 0.0, 0.314], [-1.538, -7.993, 2.206], [-3.077, -5.329, 2.206], [-4.615, -2.664, 2.206], [1.538, -7.993, 2.206], [0.0, -5.329, 2.206], [-1.538, -2.664, 2.206], [-3.077, 0.0, 2.206], [0.0, 0.0, 2.206], [1.538, -9.77, 2.831], [0.0, -7.105, 2.831], [-1.538, -4.441, 2.831], [-1.538, -9.77, 2.831], [-3.077, -7.105, 2.831], [-4.615, -4.441, 2.831], [0.0, -1.776, 2.831], [-3.077, -1.776, 2.831], [1.537, -9.768, 4.737], [-0.0, -7.105, 4.736], [-1.539, -4.452, 4.71], [-1.54, -9.757, 4.724], [-3.079, -7.105, 4.736], [-4.616, -4.443, 4.727], [-0.002, -1.775, 4.723], [-3.075, -1.774, 4.723], [-3.078, -8.877, 5.367], [1.537, -6.218, 5.363], [-0.013, -3.559, 5.327], [-0.001, -8.877, 5.367], [-1.54, -6.219, 5.362], [-3.065, -3.558, 5.326], [-4.616, -0.871, 5.327], [-1.538, -0.886, 5.355], [-4.616, -0.867, 7.207], [-3.059, -3.561, 7.21], [-0.02, -3.561, 7.211], [-1.538, -0.886, 7.265], [-1.541, -6.213, 7.271], [-3.079, -8.877, 7.277], [1.536, -6.221, 7.271], [-0.004, -8.878, 7.277], [-4.616, -2.662, 7.721], [-1.54, -2.662, 7.877], [-3.081, 0.001, 7.886], [-6.148, 0.002, 7.888], [0.001, -5.324, 7.89], [-3.084, -5.324, 7.89], [-1.542, -7.983, 7.918], [1.535, -7.998, 7.922], [-4.616, -2.667, 9.532], [-3.092, -0.015, 9.814], [-6.132, -0.013, 9.816], [0.012, -5.304, 9.816], [-3.101, -5.304, 9.815], [-1.547, -7.954, 9.832], [1.532, -8.019, 9.844], [-1.54, -2.656, 9.848], [-4.61, -0.993, 10.313], [0.076, -3.504, 10.33], [-3.158, -3.507, 10.332], [-0.037, -8.891, 10.484], [-1.533, -0.854, 10.486], [1.531, -6.238, 10.494], [-1.546, -6.154, 10.481], [-3.056, -8.889, 10.504], [-4.642, -2.696, 12.232], [-1.543, -7.792, 12.864], [0.043, -5.188, 12.902], [-3.19, -5.233, 12.91], [1.458, -8.854, 12.997], [-1.706, -2.102, 13.113], [-4.995, -0.004, 13.059], [-4.708, -2.673, 15.491], [1.435, -6.872, 16.17], [-1.669, -0.308, 16.356], [-1.64, -4.694, 16.261], [-1.652, -8.881, 16.32], [-1.659, -6.789, 19.044], [1.413, -8.79, 19.31], [-4.739, -0.528, 18.991], [-1.657, -2.591, 19.115], [-4.73, -4.658, 19.002]]}}, {"contact_face": "(110)", "contact_strains_percent": [1.7, -4.1], "area_angstrom2": 73.8, "formula": "C81Na30Si83", "electron_barrier_eV": 1.47, "hole_barrier_eV": 1.44, "interface_energy_J_per_m2": 1.99, "rough_electron_barrier_at_the_opposite_face_eV": 2.48, "k_mesh": [4, 4, 1], "largest_force_eV_per_angstrom": 0.098, "relaxation_settled": true, "thickest_mixed_layer_angstrom": 0.0, "contact_atoms": 30, "contact_atoms_over_3.6_angstrom_from_the_semiconductors": 16, "structure_from_the_learned_potential": {"lattice_angstrom": [[-1.538, 7.993, 0.0], [-9.23, 0.0, 0.0], [-4.4, -1.355, 38.003]], "species": ["Na", "Na", "Na", "Na", "Na", "Na", "Si", "C", "C", "C", "C", "C", "C", "C", "C", "C", "Si", "Si", "Si", "Si", "Si", "Si", "Si", "Si", "Si", "C", "C", "C", "C", "C", "C", "C", "C", "C", "Si", "Si", "Si", "Si", "Si", "Si", "Si", "Si", "Si", "C", "C", "C", "C", "C", "C", "C", "C", "C", "Si", "Si", "Si", "Si", "Si", "Si", "Si", "Si", "Si", "C", "C", "C", "C", "C", "C", "C", "C", "C", "Si", "Si", "Si", "Si", "Si", "Si", "Si", "Si", "Si", "C", "C", "C", "C", "C", "C", "C", "C", "C", "Si", "Si", "Si", "Si", "Si", "Si", "Si", "Si", "Si", "C", "C", "C", "C", "C", "C", "C", "C", "C", "Si", "Si", "Si", "Si", "Si", "Si", "Si", "Si", "Si", "C", "C", "C", "C", "C", "C", "C", "C", "C", "Si", "Si", "Si", "Si", "Si", "Si", "Si", "Si", "Si", "C", "C", "C", "C", "C", "C", "C", "C", "C", "Si", "Si", "Si", "Si", "Si", "Si", "Si", "Si", "Si", "C", "C", "C", "C", "C", "C", "C", "C", "C", "Si", "Si", "Si", "Si", "Si", "Si", "Si", "Si", "Si", "Si", "Na", "Na", "Na", "Na", "Na", "Na", "Na", "Na", "Na", "Na", "Na", "Na", "Na", "Na", "Na", "Na", "Na", "Na", "Na", "Na", "Na", "Na", "Na", "Na"], "cartesian_positions_angstrom": [[-4.532, 4.547, -12.401], [-1.667, 2.794, -12.275], [-7.418, 2.648, -12.246], [-1.622, 7.846, -12.252], [-9.109, 5.378, -12.219], [-4.801, 7.918, -12.238], [-7.69, 7.973, -11.443], [-9.208, 3.561, -10.471], [-1.55, 0.877, -10.472], [-3.098, 3.546, -10.395], [-1.524, 6.219, -10.378], [-7.6, 0.841, -10.379], [-6.142, 3.577, -10.361], [-4.619, 6.208, -10.36], [-4.717, 0.813, -10.354], [-7.704, 6.331, -10.335], [-9.248, 1.79, -9.901], [-3.087, 1.781, -9.896], [-1.551, 4.436, -9.876], [-7.682, 4.448, -9.869], [-3.08, 7.089, -9.862], [-4.604, 4.442, -9.794], [-6.141, 1.871, -9.705], [-6.084, 7.041, -9.686], [-9.308, 7.071, -9.677], [-9.22, 1.769, -7.926], [-3.095, 1.755, -7.91], [-7.698, 4.463, -7.894], [-1.536, 4.434, -7.886], [-3.073, 7.11, -7.873], [-4.611, 4.438, -7.842], [-6.155, 1.781, -7.822], [-9.236, 7.11, -7.806], [-6.153, 7.098, -7.806], [-1.545, 2.656, -7.305], [-3.068, 5.332, -7.267], [-7.708, 2.681, -7.27], [-3.062, -0.002, -7.25], [-0.018, 0.009, -7.251], [-9.242, 5.314, -7.25], [-4.6, 2.668, -7.244], [-6.152, 5.311, -7.236], [-6.154, 0.001, -7.222], [-7.692, 7.995, -5.326], [-7.699, 2.669, -5.352], [-9.233, 5.326, -5.337], [-4.614, 7.993, -5.338], [-4.61, 2.661, -5.335], [-6.156, 5.323, -5.33], [-0.004, 0.007, -5.34], [-1.541, 2.659, -5.368], [-3.074, 5.331, -5.344], [-9.235, 7.106, -4.729], [-9.235, 1.78, -4.735], [-1.542, 4.435, -4.738], [-6.151, 7.104, -4.727], [-6.156, 1.781, -4.73], [-7.695, 4.44, -4.727], [-3.076, 7.104, -4.731], [-3.072, 1.774, -4.732], [-4.61, 4.44, -4.731], [-9.23, 7.105, -2.831], [-9.23, 1.776, -2.831], [-1.538, 4.441, -2.831], [-6.153, 7.105, -2.831], [-6.153, 1.776, -2.831], [-7.692, 4.441, -2.831], [-3.077, 7.105, -2.831], [-3.077, 1.776, -2.831], [-4.615, 4.441, -2.831], [-1.538, 6.217, -2.204], [-1.538, 0.888, -2.204], [-3.077, 3.553, -2.204], [-7.692, 6.217, -2.204], [-7.692, 0.888, -2.204], [-9.23, 3.553, -2.204], [-4.615, 6.217, -2.204], [-4.615, 0.888, -2.204], [-6.153, 3.553, -2.204], [-1.538, 6.217, -0.317], [-1.538, 0.888, -0.317], [-3.077, 3.553, -0.317], [-7.692, 6.217, -0.317], [-7.692, 0.888, -0.317], [-9.23, 3.553, -0.317], [-4.615, 6.217, -0.317], [-4.615, 0.888, -0.317], [-6.153, 3.553, -0.317], [-7.692, 7.993, 0.314], [-7.692, 2.664, 0.314], [-9.23, 5.329, 0.314], [-4.615, 7.993, 0.314], [-4.615, 2.664, 0.314], [-6.153, 5.329, 0.314], [0.0, 0.0, 0.314], [-1.538, 2.664, 0.314], [-3.077, 5.329, 0.314], [-7.692, 7.993, 2.206], [-7.692, 2.664, 2.206], [-9.23, 5.329, 2.206], [-4.615, 7.993, 2.206], [-4.615, 2.664, 2.206], [-6.153, 5.329, 2.206], [0.0, 0.0, 2.206], [-1.538, 2.664, 2.206], [-3.077, 5.329, 2.206], [-1.538, 6.217, 2.831], [-1.538, 0.888, 2.831], [-3.077, 3.553, 2.831], [-7.692, 6.217, 2.831], [-7.692, 0.888, 2.831], [-9.23, 3.553, 2.831], [-4.615, 6.217, 2.831], [-4.615, 0.888, 2.831], [-6.153, 3.553, 2.831], [-1.542, 6.22, 4.718], [-1.539, 0.889, 4.731], [-3.085, 3.547, 4.719], [-7.689, 6.22, 4.718], [-7.691, 0.901, 4.717], [-9.23, 3.553, 4.719], [-4.616, 6.216, 4.731], [-4.615, 0.886, 4.731], [-6.144, 3.55, 4.719], [-9.23, 7.121, 5.323], [-9.23, 1.779, 5.355], [-1.552, 4.435, 5.325], [-6.153, 7.105, 5.361], [-6.151, 1.778, 5.358], [-7.678, 4.436, 5.326], [-3.078, 7.105, 5.359], [-3.079, 1.775, 5.363], [-4.614, 4.44, 5.362], [-9.231, 7.13, 7.197], [-1.558, 4.43, 7.201], [-7.668, 4.435, 7.202], [-9.229, 1.778, 7.256], [-3.078, 7.102, 7.26], [-6.156, 7.107, 7.264], [-3.078, 1.778, 7.265], [-6.155, 1.781, 7.261], [-4.614, 4.44, 7.268], [-9.229, 5.33, 7.708], [-1.54, 7.992, 7.877], [-6.16, 0.005, 7.879], [-1.536, 2.667, 7.879], [-7.694, 2.673, 7.881], [-3.073, 5.325, 7.889], [-6.15, 5.332, 7.892], [-4.614, 7.996, 7.898], [-4.618, 2.664, 7.905], [-9.229, 5.327, 9.516], [-10.767, 7.972, 9.793], [-1.52, 2.672, 9.798], [-7.726, 7.996, 9.8], [-7.712, 2.694, 9.799], [-3.074, 0.007, 9.805], [-4.634, 2.658, 9.812], [-3.059, 5.31, 9.818], [-6.159, 5.343, 9.822], [-9.244, 7.006, 10.296], [-1.438, 4.474, 10.314], [-7.768, 4.502, 10.317], [-6.166, 7.147, 10.453], [-3.069, 1.793, 10.456], [-3.081, 7.093, 10.462], [-9.226, 1.755, 10.463], [-6.193, 1.793, 10.476], [-4.614, 4.425, 10.506], [-9.168, 5.398, 12.212], [-2.749, 5.17, 12.992], [-4.601, 2.402, 12.959], [-6.801, 0.082, 12.957], [-6.011, 5.722, 13.032], [-1.719, 0.656, 13.078], [-8.276, 2.845, 13.08], [-5.752, 3.897, 16.234], [-9.06, 5.422, 15.47], [-3.197, 6.598, 16.456], [-4.85, 0.052, 16.207], [-8.304, 1.228, 16.268], [-2.33, 2.749, 16.367], [-6.177, 5.947, 19.166], [-9.437, 7.198, 19.037], [-2.002, 0.569, 19.513], [-5.383, 1.966, 19.266], [-8.774, 3.382, 19.013], [-2.893, 4.74, 19.575], [-4.932, -0.082, 22.236], [-8.315, 1.245, 22.099], [-2.479, 2.663, 22.359], [-5.827, 3.989, 22.297], [-9.085, 5.284, 22.068], [-3.043, 6.62, 23.262]]}, "structure_relaxed_in_r2scan": {"lattice_angstrom": [[-1.538, 7.993, 0.0], [-9.23, 0.0, 0.0], [-4.488, -1.422, 37.867]], "species": ["Na", "Na", "Na", "Na", "Na", "Na", "Si", "C", "C", "C", "C", "C", "C", "C", "C", "C", "Si", "Si", "Si", "Si", "Si", "Si", "Si", "Si", "Si", "C", "C", "C", "C", "C", "C", "C", "C", "C", "Si", "Si", "Si", "Si", "Si", "Si", "Si", "Si", "Si", "C", "C", "C", "C", "C", "C", "C", "C", "C", "Si", "Si", "Si", "Si", "Si", "Si", "Si", "Si", "Si", "C", "C", "C", "C", "C", "C", "C", "C", "C", "Si", "Si", "Si", "Si", "Si", "Si", "Si", "Si", "Si", "C", "C", "C", "C", "C", "C", "C", "C", "C", "Si", "Si", "Si", "Si", "Si", "Si", "Si", "Si", "Si", "C", "C", "C", "C", "C", "C", "C", "C", "C", "Si", "Si", "Si", "Si", "Si", "Si", "Si", "Si", "Si", "C", "C", "C", "C", "C", "C", "C", "C", "C", "Si", "Si", "Si", "Si", "Si", "Si", "Si", "Si", "Si", "C", "C", "C", "C", "C", "C", "C", "C", "C", "Si", "Si", "Si", "Si", "Si", "Si", "Si", "Si", "Si", "C", "C", "C", "C", "C", "C", "C", "C", "C", "Si", "Si", "Si", "Si", "Si", "Si", "Si", "Si", "Si", "Si", "Na", "Na", "Na", "Na", "Na", "Na", "Na", "Na", "Na", "Na", "Na", "Na", "Na", "Na", "Na", "Na", "Na", "Na", "Na", "Na", "Na", "Na", "Na", "Na"], "cartesian_positions_angstrom": [[-4.556, 4.528, -12.369], [-1.675, 2.776, -12.231], [-7.466, 2.647, -12.197], [-1.604, 7.861, -12.208], [-9.13, 5.373, -12.177], [-4.77, 7.905, -12.196], [-7.686, 7.973, -11.304], [-9.21, 3.56, -10.456], [-1.549, 0.876, -10.459], [-3.1, 3.547, -10.386], [-1.527, 6.215, -10.37], [-7.602, 0.838, -10.368], [-6.14, 3.578, -10.364], [-4.617, 6.203, -10.355], [-4.713, 0.817, -10.35], [-7.701, 6.325, -10.329], [-9.254, 1.791, -9.869], [-3.081, 1.783, -9.862], [-1.552, 4.434, -9.845], [-7.68, 4.441, -9.839], [-3.08, 7.088, -9.831], [-4.605, 4.44, -9.766], [-6.141, 1.885, -9.681], [-6.072, 7.033, -9.66], [-9.318, 7.061, -9.65], [-9.218, 1.769, -7.925], [-3.094, 1.757, -7.913], [-7.697, 4.463, -7.896], [-1.537, 4.436, -7.893], [-3.073, 7.109, -7.879], [-4.611, 4.438, -7.847], [-6.153, 1.782, -7.819], [-9.235, 7.109, -7.8], [-6.154, 7.1, -7.802], [-1.544, 2.658, -7.294], [-3.068, 5.331, -7.259], [-7.708, 2.681, -7.258], [-3.06, 0.0, -7.242], [-0.018, 0.01, -7.242], [-9.24, 5.313, -7.239], [-4.597, 2.669, -7.235], [-6.151, 5.311, -7.227], [-6.154, 0.002, -7.21], [-7.692, 7.996, -5.324], [-7.698, 2.67, -5.351], [-9.232, 5.326, -5.339], [-4.612, 7.994, -5.34], [-4.609, 2.661, -5.337], [-6.156, 5.324, -5.332], [-0.003, 0.007, -5.341], [-1.539, 2.659, -5.37], [-3.073, 5.331, -5.348], [-9.234, 7.105, -4.723], [-9.235, 1.78, -4.728], [-1.54, 4.436, -4.731], [-6.151, 7.104, -4.721], [-6.155, 1.782, -4.723], [-7.695, 4.441, -4.72], [-3.075, 7.104, -4.724], [-3.071, 1.775, -4.726], [-4.61, 4.441, -4.724], [-9.23, 7.105, -2.831], [-9.23, 1.776, -2.831], [-1.538, 4.441, -2.831], [-6.153, 7.105, -2.831], [-6.153, 1.776, -2.831], [-7.692, 4.441, -2.831], [-3.077, 7.105, -2.831], [-3.077, 1.776, -2.831], [-4.615, 4.441, -2.831], [-1.538, 6.217, -2.204], [-1.538, 0.888, -2.204], [-3.077, 3.553, -2.204], [-7.692, 6.217, -2.204], [-7.692, 0.888, -2.204], [-9.23, 3.553, -2.204], [-4.615, 6.217, -2.204], [-4.615, 0.888, -2.204], [-6.153, 3.553, -2.204], [-1.538, 6.217, -0.317], [-1.538, 0.888, -0.317], [-3.077, 3.553, -0.317], [-7.692, 6.217, -0.317], [-7.692, 0.888, -0.317], [-9.23, 3.553, -0.317], [-4.615, 6.217, -0.317], [-4.615, 0.888, -0.317], [-6.153, 3.553, -0.317], [-7.692, 7.993, 0.314], [-7.692, 2.664, 0.314], [-9.23, 5.329, 0.314], [-4.615, 7.993, 0.314], [-4.615, 2.664, 0.314], [-6.153, 5.329, 0.314], [0.0, 0.0, 0.314], [-1.538, 2.664, 0.314], [-3.077, 5.329, 0.314], [-7.692, 7.993, 2.206], [-7.692, 2.664, 2.206], [-9.23, 5.329, 2.206], [-4.615, 7.993, 2.206], [-4.615, 2.664, 2.206], [-6.153, 5.329, 2.206], [0.0, 0.0, 2.206], [-1.538, 2.664, 2.206], [-3.077, 5.329, 2.206], [-1.538, 6.217, 2.831], [-1.538, 0.888, 2.831], [-3.077, 3.553, 2.831], [-7.692, 6.217, 2.831], [-7.692, 0.888, 2.831], [-9.23, 3.553, 2.831], [-4.615, 6.217, 2.831], [-4.615, 0.888, 2.831], [-6.153, 3.553, 2.831], [-1.541, 6.22, 4.72], [-1.541, 0.889, 4.731], [-3.086, 3.548, 4.72], [-7.69, 6.219, 4.721], [-7.692, 0.899, 4.718], [-9.23, 3.554, 4.723], [-4.617, 6.216, 4.733], [-4.616, 0.887, 4.734], [-6.144, 3.549, 4.722], [-9.23, 7.12, 5.324], [-9.232, 1.778, 5.353], [-1.553, 4.436, 5.327], [-6.154, 7.105, 5.361], [-6.153, 1.777, 5.358], [-7.677, 4.436, 5.329], [-3.079, 7.104, 5.356], [-3.079, 1.777, 5.36], [-4.615, 4.441, 5.363], [-9.231, 7.125, 7.2], [-1.558, 4.432, 7.203], [-7.67, 4.434, 7.21], [-9.231, 1.774, 7.255], [-3.08, 7.101, 7.258], [-6.156, 7.109, 7.269], [-3.08, 1.78, 7.262], [-6.158, 1.778, 7.265], [-4.618, 4.441, 7.276], [-9.231, 5.329, 7.715], [-1.54, 7.986, 7.874], [-6.164, 0.002, 7.884], [-1.536, 2.668, 7.876], [-7.698, 2.67, 7.887], [-3.074, 5.324, 7.894], [-6.154, 5.334, 7.9], [-4.612, 8.0, 7.893], [-4.622, 2.662, 7.912], [-9.23, 5.325, 9.524], [-10.768, 7.964, 9.791], [-1.52, 2.672, 9.8], [-7.728, 7.997, 9.814], [-7.715, 2.691, 9.807], [-3.067, 0.016, 9.802], [-4.636, 2.654, 9.82], [-3.062, 5.307, 9.83], [-6.161, 5.347, 9.848], [-9.249, 7.007, 10.304], [-1.445, 4.467, 10.317], [-7.771, 4.496, 10.326], [-6.157, 7.155, 10.444], [-3.07, 1.799, 10.444], [-3.084, 7.092, 10.474], [-9.229, 1.744, 10.47], [-6.192, 1.797, 10.498], [-4.618, 4.414, 10.518], [-9.206, 5.368, 12.197], [-2.821, 5.268, 12.874], [-4.55, 2.43, 12.9], [-6.706, 0.024, 12.876], [-6.02, 5.638, 12.92], [-1.668, 0.717, 12.966], [-8.064, 2.83, 12.924], [-5.798, 3.909, 16.227], [-9.1, 5.385, 15.354], [-3.21, 6.599, 16.441], [-4.872, 0.049, 16.121], [-8.323, 1.24, 16.164], [-2.376, 2.741, 16.421], [-6.165, 5.963, 19.154], [-9.435, 7.182, 18.935], [-1.983, 0.563, 19.532], [-5.386, 1.966, 19.241], [-8.777, 3.386, 18.964], [-2.888, 4.755, 19.6], [-4.884, -0.066, 22.21], [-8.293, 1.226, 22.072], [-2.423, 2.679, 22.392], [-5.822, 3.977, 22.291], [-9.069, 5.31, 22.048], [-3.056, 6.59, 23.258]]}}], "notes_on_the_results": {"notes": ["the search could add or remove atoms at the chemical potentials given, as if from a reservoir, and the interface energy includes what that gained; had the two crystals been their only source, with pure elements left over, the same cells would give 2.01 J/m², or less if those elements reacted in turn", "in cell 1 the thin contact has sheared, changed its structure or lost its order, as most atoms in its middle have left its crystal's sites, and the interface energy includes what that gained"]}, "run_times": ["structure search with the learned potential PET-MAD, 3 runs (172 to 194 atoms): 768 to 1,127 s each on 16 vCPUs (AMD EPYC).", "r²SCAN relaxation in our DFT code, 3 runs (172 to 194 atoms): 80 to 269 s each on 16 vCPUs (AMD EPYC, Intel Xeon).", "r²SCAN single point in our DFT code (172 atoms): 328 s on 16 vCPUs (AMD EPYC).", "r²SCAN single point in our DFT code, 2 runs (173 to 194 atoms): 123 to 319 s each on 16 vCPUs (AMD EPYC)."]}